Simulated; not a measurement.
{"formula": "KNaCuF6", "space_group": "P312", "property": "band gap", "method": {"name": "HSE06, without phonons or spin–orbit coupling", "program": "dft", "known_error": "In our tests on 44 magnetic insulators of 3d metals, HSE06 missed the measured gap, mostly an edge of absorption, by 0.7 eV on average, and was usually too wide."}, "notes": ["The least direct gap is taken within one spin.", "HSE06's band edges were sought on its k-mesh, at points where the ground state's bands lie at or near their edges, and where its own levels pointed to a narrower gap. So a place that symmetry doesn't fix is usually taken from those bands, and is only rough.", "HSE06 can hold up moments and open a false gap in a compound of more than divalent copper that is really a metal.", "Coordinates of k are in the reciprocal axes of the conventional cell.", "The remaining notes are on the crystal's structure and ground state.", "r²SCAN can choose the wrong magnetic order, or give one to a crystal that really has none."], "caution": "The crystal's structure or ground state is in some doubt; see the notes after the results.", "structure": {"cell": {"a": 5.526, "c": 5.425}, "sites": [["K", "1a", 0, 0, 0], ["Na", "1d", "1/3", "2/3", 0.5], ["Cu", "1f", "2/3", "1/3", 0.5], ["F", "6l", 0.4001, 0.0595, 0.6926]], "relaxed_in": "r²SCAN", "starting_structure": "a calculated one from the Alexandria database"}, "values": {"band_gap_eV": 2.06, "gap_type": "indirect", "valence_top_at": "Γ", "conduction_bottom_at": "near k = (0.44, −0.22, 0.36)", "least_direct_gap_eV": 2.1, "least_direct_gap_at": "near k = (0.37, −0.19, 0.37)", "sizes_of_the_largest_moments_within_atomic_spheres_μB": {"Cu": 0.53, "F": 0.14}}, "ground_state": {"method": "r²SCAN", "program": "dft", "energy_above_hull_meV_per_atom": 39, "band_gap_eV": 0.39, "magnetic_order": "ferromagnetic", "kind_of_order_is_decided_in_this_method": false}, "notes_on_the_results": {"notes": ["Both edges belong to the majority spin.", "The remaining notes are on the crystal's structure and ground state.", "The magnetic order is undecided, since the lowest states are too close to rank with confidence.", "A distortion to a lower symmetry strains the crystal by up to 2.8% and shifts atoms by up to 0.08 Å, which is averaged out in the structure that is given."]}, "run_times": {"this_property": ["HSE06 single point with band energies (9 atoms, 4×4×4 k-mesh, bands at 2 k-points, spin-polarised): 21 s on 16 vCPUs (AMD EPYC)."]}}